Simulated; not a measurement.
{"formula": "RbAuI3", "space_group": "C2/m", "property": "the gap and the moments in a hybrid functional", "method": {"name": "a hybrid functional, starting from the crystal as relaxed in r²SCAN+rVV10", "program": "dft", "settings": {"hybrid": "r2SCAN0"}, "run_in": "r²SCAN0", "as_run": ["The DFT code calculated the crystal as relaxed in r²SCAN+rVV10, with no atom moved, in r²SCAN0, which has 25% exact exchange at every range, with the rest of exchange and correlation from r²SCAN."], "in_general": "Bands and any moments are made self-consistent in the hybrid from the ground state's magnetic order, with atoms held and without spin–orbit coupling. The less a crystal screens, the more exact exchange it needs. In our tests against 125 nonmagnetic solids' measured gaps, HSE06 was mostly nearer where PBE0 gave under 5 eV, which averaged 0.5 too wide. PBE0 was nearer above. Beyond 6.5 eV both fell short. The DFT code gives the levels and the moments, and our own scripts find the band edges among them.", "caveats": ["Spin–orbit coupling, which is left out, may narrow this gap. In our tests on 207 iodides, pooled over methods from PBE and r²SCAN to hybrids and G₀W₀, it took 0.2 eV off the gap in the median, and up to 0.5."]}, "notes": ["The DFT code calculated the crystal as relaxed in r²SCAN+rVV10, with no atom moved, in r²SCAN0, which has 25% exact exchange at every range, with the rest of exchange and correlation from r²SCAN."], "values": {"band_gap_by_r²SCAN0_in_eV": 1.45}, "structure": {"cell": {"a": 13.411, "b": 7.923, "c": 8.559, "beta": 119.11}, "sites": [["Rb", "4i", 0.2265, 0, 0.7223], ["Au", "2a", 0, 0, 0], ["Au", "2d", 0, 0.5, 0.5], ["I", "4i", 0.2221, 0, 0.1485], ["I", "8j", 0.0355, 0.2625, 0.3094]], "relaxed_in": "r²SCAN+rVV10", "starting_structure": "a measured one from the Crystallography Open Database"}, "notes_on_the_results": {"notes": ["Band gap (r²SCAN0): 1.45 eV, indirect, from a point near k = (0.67, 0, −0.44) to the zone-boundary point k = (0.5, 0.5, 0). The least direct gap is 1.56 eV, at a point near k = (0.01, 0.48, 0). Spin–orbit coupling, which is left out, may narrow this gap. In our tests on 207 iodides, pooled over methods from PBE and r²SCAN to hybrids and G₀W₀, it took 0.2 eV off the gap in the median, and up to 0.5. r²SCAN+rVV10's own gap is 0.58 eV, from a point near k = (0.67, 0, −0.44) to a point near k = (0, 0.5, 0), and its least direct gap is 0.65 eV. Here k is in the reciprocal axes of the conventional cell."]}, "run_times": {"this_calculation": ["r²SCAN0 single point (10 atoms, 48 k-points): 46 s on 32 vCPUs (Intel Xeon).", "r²SCAN0 single point with band energies (10 atoms, 48 k-points, bands at 9 k-points): 80 s on 32 vCPUs (Intel Xeon).", "Together these used 67 vCPU-minutes."]}}